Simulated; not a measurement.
{"formula": "Hf2CuGe2", "space_group": "C2/m", "property": "optical response and colour of a metal", "method": {"name": "r²SCAN", "program": "dft", "known_error": "In our tests on 21 metals, its reflectance near 633 nm missed the measured one by 4 percentage points in the median, but by 19 to 28 in copper, TiN and AuAl₂, and in an earlier test by 38 in VN."}, "notes": ["The spectrum is that of independent particles, without local fields or spin–orbit coupling. The free electrons' damping isn't calculated, but taken as 0.1 eV. The transitions between bands are smeared by 0.1 eV, and their lifetimes, which would smooth peaks and dips, are left out.", "A reflectance is a flat surface's at normal incidence, and the colour is that of its mirror reflection in daylight. They and ε are means over polarisations. The film is free-standing and has that mean ε, and the sunlight is AM1.5G. The sphere is far smaller than the wavelength, and a value for a range is a mean over photon energy.", "r²SCAN puts the filled d bands of Cu too high, so any transitions from them begin too low, in a true metal by some tenths of an eV.", "The lowest plasmon is taken as the first energy at which ε₁ rises through zero with an ε₂ under 2, or under 5 if that zero is sharp. The strongest peak of energy loss can lie far higher. Over 8 eV ε₁ often grazes zero, so the plasmon can be many eV wide, and another zero could have counted. Its energy hasn't been tested against measurement."], "values": {"unscreened_plasma_energy_of_free_electrons_eV": 3.5, "least_unscreened_plasma_energy_over_polarisations_eV": 3.14, "polarisation_of_plasmon_and_onset": "in the direction in which the crystal conducts best", "lowest_plasmon_eV": 17.68, "interband_onset_eV": null, "reflectance_percent": {"450 nm": 46, "550 nm": 49, "633 nm": 48, "650 nm": 49}, "permittivity_at_633_nm": {"ε1": 6.2, "ε2": 19}, "interband_ε2": {"0.5 eV": 38, "0.75 eV": 29, "1 eV": 26, "1.25 eV": 25, "1.5 eV": 24, "2 eV": 19, "3 eV": 16, "5 eV": 11}, "colour_CIELAB": {"L*": 75, "a*": -1, "b*": 2, "C*": 2}, "sunlight_absorbed_by_an_opaque_piece_percent": 48, "daylight_through_a_10_nm_film_percent": 24, "width_of_hyperbolic_range_eV": 0.0, "absorption_of_a_small_sphere_in_water_um2_per_um3": {"400 to 700 nm": 12, "700 to 1350 nm": 5.1}, "mean_interband_ε2_from_800_to_2500_nm": 27}, "structure": {"cell": {"a": 10.088, "b": 3.846, "c": 9.663, "beta": 117}, "sites": [["Hf", "4i", 0.0113, 0, 0.1766], ["Hf", "4i", 0.193, 0, 0.6082], ["Cu", "4i", 0.2951, 0, 0.1637], ["Ge", "4i", 0.3536, 0, 0.9364], ["Ge", "4i", 0.4667, 0, 0.6114]], "relaxed_in": "r²SCAN", "starting_structure": "a calculated one from the Alexandria database"}, "ground_state": {"method": "r²SCAN", "program": "dft", "energy_above_hull_meV_per_atom": 21, "magnetic_order": "none"}, "notes_on_the_results": {"notes": ["The free electrons' plasma energy is 3.50 eV (4.0 at 17° from c, 3.3 at 44° from a and 3.1 along b). The plasmon is given for light polarised in the direction in which the crystal conducts best. That polarisation's ε₁ first rises through zero at 1.04 eV, but with an ε₂ of 25 that is too damped to count as a plasmon. The lowest zero that is sharp, or has little loss, is the plasmon at 17.68 eV.", "For light polarised in the direction in which the crystal conducts best, the ε₂ of the transitions between bands is already over 1 at 0.3 eV, the lowest energy that is looked at, so no onset is given. A clear window, in which it stays under 1 just above the plasmon, is looked for only where the plasmon lies under 5 eV.", "At 633 nm, depending on the polarisation, the reflectance runs from 44 to 51%, a contrast of 6 points by the unrounded values.", "The absorption of a small sphere of it in water has no strong, clear peak between 0.5 and 5 eV, but rises to 41 μm² per μm³ by 5 eV. The sphere's plasmon needs ε₁ near −3.5 and a small ε₂.", "From 0.64 eV to 1.25 eV, ε₁ is negative for one polarisation and positive for another, and that is the widest of several such stretches. But to count as hyperbolic it has to be larger in size than ε₂ in both, and no such range is 0.05 eV wide. Within that stretch it comes nearest at 0.82 eV, where ε is −12 + 34i at 4° from c and 12 + 31i nearly perpendicular to the bc plane."]}, "run_times": {"this_property": ["r²SCAN single point with independent-particle optics (10 atoms, 450 k-points, 170 bands, k·p interpolation between the k-points): 90 s on 16 vCPUs (AMD EPYC)."]}}